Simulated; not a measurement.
{"property": "adsorption energy beyond DFT", "adsorbate": "CF2", "adsorbate_name": "difluorocarbene", "adsorbate_formula": "CF2", "surface": "bare TiN(100)", "series": ["Adsorption of CFx on bare TiN(100), changing the number of F", "Adsorption of CF2 on the bare (100) faces of cubic nitrides and carbides, changing the compound", "Adsorption of CF2 on the metals, nitrides and oxides that meet in selective deposition, changing the surface"], "definition": "The energy of the slab with one adsorbate, less those of the relaxed clean slab and the free adsorbate, so that a negative one means binding. It has no zero-point, thermal or spin–orbit term.", "slab": "The slab was cut from the bulk crystal, with 4 atomic layers. The lowest 2 are held at the bulk's places. Its cell has 52 Ti and 52 N, and one adsorbate on one side, which is 0.86 per nm².", "structures": "A value beyond DFT is from single points on r²SCAN+rVV10's lattice and structures, and not at its own minimum. The structure with the adsorbate is the lowest found in which it stays whole, from poses that learned potentials proposed. Its C is bonded to 1 N and 1 Ti of the surface; 2 of its F are each bonded to 1 Ti of the surface.", "methods": {"RPA": "Exact exchange and the RPA's correlation on PBEsol's orbitals, with PAW, cutoffs of 570 eV for the orbitals and 200 eV for the response, and the DFT code's own corrections for that cutoff and for the mesh. It takes the whole slab, without spin, in a cell 22 Å high, with a shifted 2×2 mesh, and the free adsorbate in a box. The slab has Fermi–Dirac smearing of 0.1 eV.", "the functionals": "Plane-wave PAW DFT, with a dipole correction and Gaussian smearing of 0.2 eV, extrapolated to none. r²SCAN+rVV10 relaxed the slabs at a cutoff of 570 eV with a shifted 2×2 mesh, and their energies are single points with a Γ-centred 3×3 mesh. rev-vdW-DF2 and vdW-DF2 each relaxed the lowest structure and its references again, with no search of its own (so a looser form may be lower in it) and with the slab scaled to its own lattice, at 510 eV (570 for vdW-DF2). The free adsorbate is in a box, at Γ with 0.01 eV of smearing. The DFT code's cutoffs are the middle of a smooth edge, and its single points have its search for lower electronic states. The slab's runs have no spin."}, "known_errors": {"beyond DFT": "This sort of face and adsorbate is unchecked against measurements. In tests of convergence alone, a finer mesh or a higher response cutoff moved the RPA by 0.01 eV (1%) on average.", "the functionals": "Against 5 measured energies of small molecules on RuO₂, IrO₂ and TiN, r²SCAN+rVV10 failed our check. It missed them by 0.47 eV on average (41% of their mean), mostly binding too strongly. The other methods' errors in the energies were 31% in rev-vdW-DF2, 17% in vdW-DF2 and 36% in RPBE. None of those adsorbates had F. Against the RPA on its own structures, on Cu, Ru, Mo and TiN, r²SCAN+rVV10 bound molecules more strongly by 0.42 eV on average (44%, in 38 cases), and atoms and radicals by 0.45 eV (12%, in 17). rev-vdW-DF2 did so by 21% and 13%. In 70 random cases, two searches that were at least as thorough as this one differed by over 0.05 eV in five (by up to 1.2 eV, or about 50%), and in a sixth only one of them found a minimum with the molecule whole. So a lower structure is missed in a few per cent or more. In 25 cases, 1.3 to 2 times the area moved the energy by 0.02 eV on average (1%), and 0.19 at most. On ten metallic faces two more held layers moved CO's and O's energies by 0.06 eV on average (2%), and by 0.13 at most. "}, "adsorption_energy_eV": {"RPA": -1.87, "r²SCAN+rVV10": -2.41, "rev-vdW-DF2": -2.17}, "agreement": "All the methods agree on the sign.", "structure": {"about": "In Å, from the slab's nearest atom, with z along the outward normal.", "cell_ang": [[10.77, 0.0, 0.0], [0.0, 10.77, 0.0], [0.0, 0.0, 23.0]], "adsorbate": ["C 0.12 -0.63 1.23", "F -1.08 -0.36 1.99", "F 1.14 0.08 1.99"], "nearest_atoms_of_the_slab": ["N 0.00 0.00 0.00", "Ti 0.44 -2.24 -0.11", "Ti -2.18 -0.46 -0.15", "Ti 2.20 0.40 -0.15", "N -1.66 -2.54 -0.06", "N 2.51 -1.71 -0.06", "Ti -0.42 2.15 -0.19", "N 1.67 2.45 -0.04", "N -2.48 1.63 -0.05", "Ti 0.01 -0.05 -2.21", "N -4.14 -0.88 -0.01", "N 4.16 0.80 -0.02", "N 0.42 -2.12 -2.16", "N 0.85 -4.20 -0.03"]}, "run_times": ["the RPA on PBEsol's orbitals, in the DFT code, 2 runs (3 to 107 atoms): 18 to 206 s each on one H200.", "the RPA on PBEsol's orbitals, in the DFT code (104 atoms): 227 s on one H100."]}